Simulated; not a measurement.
{"formula": "Ca3Al2Si3O12", "space_group": "Ia-3d", "property": "the elastic constants, and the bulk, shear and Young's moduli", "method": {"name": "small strains, starting from the crystal as relaxed in r²SCAN+D4", "program": "our DFT code", "run_in": "r²SCAN+D4", "as_run": ["Our DFT code strained the relaxed crystal, in r²SCAN+D4."], "in_general": "The cell is strained slightly along each independent direction, its atoms are relaxed, and the elastic constants are read from the stresses, in the ground state's own method and magnetic order. The moduli are Hill's means for a dense polycrystal at 0 K. They say how a perfect crystal gives at first, and nothing of when it yields or breaks. Our DFT code, VASP or ABINIT gives the forces and stresses, and our own scripts fit the constants to them. Outside our DFT code they also relax the atoms, and they correct VASP's stress for its cutoff."}, "notes": ["Our DFT code strained the relaxed crystal, in r²SCAN+D4."], "structure": {"cell": {"a": 11.816}, "sites": [["Ca", "24c", 0.125, 0, 0.25], ["Al", "16a", 0, 0, 0], ["Si", "24d", 0.375, 0, 0.25], ["O", "96h", 0.0382, 0.0454, 0.6511]], "relaxed_in": "r²SCAN+D4", "starting_structure": "a measured one from the Crystallography Open Database"}, "values": {"bulk_modulus_in_GPa": 174, "shear_modulus_in_GPa": 110, "Young's_modulus_in_GPa": 273}, "notes_on_the_results": {"notes": ["Elastic constants in GPa (atoms relaxed under strains of about 1%): C₁₁ = 332, C₁₂ = 94.9, C₄₄ = 106.", "A polycrystal, by Hill's mean: bulk modulus 174 GPa, shear modulus 110 GPa, Young's modulus 273 GPa, Poisson's ratio 0.24.", "A scan of these strained cells with the program dftd4 found no sharp step in D4."]}, "run_times": {"this_calculation": ["Our DFT code, r²SCAN+D4 relaxation in a fixed cell for the elastic constants, 3 runs (80 atoms, 3×3×3 k-mesh): from 22 s (2 steps) to 3.3 min (5 steps) on 16 vCPUs, summing to 4.7 min.", "dftd4, D4 dispersion coefficients under strain (80 atoms): 2 s on 4 vCPUs (AMD EPYC).", "Together these used 75 vCPU-minutes."]}}